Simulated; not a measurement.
{"formula": "La3Co2ScO9", "space_group": "P-3m1", "property": "band gap", "method": {"name": "HSE06, without phonons or spin–orbit coupling, but for the values that name the coupling", "program": "dft", "known_error": "In our tests on eight compounds of Cr, Fe, Co or Ni without moments, HSE06's gap was always wider than the measured one, by 0.5 to 2.3 eV, about as much as it lay above plain r²SCAN's."}, "notes": ["If this gap lies between the filled and the empty d levels of Co, HSE06 may overstate it, since in pyrite it sets such levels over 1 eV farther apart than GW does (Zhang and Jiang, 2021, Front. Chem. 9, 747972).", "HSE06's band edges were sought on its k-mesh, at points where the ground state's bands lie at or near their edges, and where its own levels pointed to a narrower gap. So a place that symmetry doesn't fix is usually taken from those bands, and is only rough.", "Coordinates of k are in the reciprocal axes of the conventional cell."], "structure": {"cell": {"a": 5.455, "c": 6.738}, "sites": [["La", "1a", 0, 0, 0], ["La", "2d", "1/3", "2/3", 0.313], ["Co", "2d", "1/3", "2/3", 0.8347], ["Sc", "1b", 0, 0, 0.5], ["O", "3e", 0.5, 0, 0], ["O", "6i", 0.1724, 0.8276, 0.6775]], "relaxed_in": "r²SCAN+U (U = 2.3 eV on Co)", "starting_structure": "a calculated one from the Alexandria database"}, "values": {"band_gap_eV": 3.85, "gap_type": "indirect", "valence_top_at": "near k = (0.33, 0, 0.33)", "conduction_bottom_at": "Γ", "least_direct_gap_eV": 3.92, "least_direct_gap_at": "Γ", "band_gap_with_spin_orbit_eV": 3.83}, "ground_state": {"method": "r²SCAN+U", "program": "dft", "energy_above_hull_meV_per_atom": 35, "band_gap_eV": 2.54, "magnetic_order": "none"}, "notes_on_the_results": {"notes": ["The gap with spin–orbit coupling is HSE06's, less the 0.02 eV that the coupling takes from the gap in r²SCAN on this structure."]}, "run_times": {"this_property": ["HSE06 single point with band energies (15 atoms, 72 k-points, bands at 1 k-point): 16 s on 16 vCPUs (AMD EPYC).", "r²SCAN single point, 2 runs (15 atoms): 23 s (72 k-points) and 25 s (288 k-points) on 4 vCPUs (Intel Xeon).", "r²SCAN single point with band energies, 2 runs (15 atoms, 72 k-points): 19 s (bands at 29 k-points) and 21 s (bands at 39 k-points) on 4 vCPUs (Intel Xeon).", "r²SCAN+SOC single point with band energies (15 atoms, 72 k-points, with a search for the band edges over many further k-points): 11 s on 16 vCPUs (AMD EPYC).", "Together these used 13 vCPU-minutes.", "Of these, the runs added for a hybrid functional (methods run: HSE06) used 4.3 vCPU-minutes.", "Of these, the runs added for a study of the band edges with spin–orbit coupling (methods run: r²SCAN, r²SCAN+SOC) used 8.8 vCPU-minutes.", "A calculation may also rest on runs that weren't added for it."]}}